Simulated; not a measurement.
{"formula": "CrTi6S12", "space_group": "C2/m", "property": "band gap", "method": {"name": "HSE06, without phonons or spin–orbit coupling", "program": "dft", "known_error": "In our tests HSE06 left no gap in two magnets that are measured to have one of about 1 eV or more."}, "notes": ["The calculation keeps the crystal's symmetry, so it could miss a gap that needs orbitals or charges to order, or atoms to pair.", "The remaining notes are on the crystal's structure and ground state.", "Without a U, r²SCAN can turn an insulating sulfide or selenide with moments into a metal, as r²SCAN did GaV₄S₈ in our tests, though most such metals had no gap in HSE06 either.", "r²SCAN can give a metal moments that are too large, or that the real one lacks, and can choose the wrong order."], "values": {"band_gap_eV": 0.0}, "structure": {"cell": {"a": 13.044, "b": 10.237, "c": 5.919, "beta": 116.67}, "sites": [["Cr", "2a", 0, 0, 0], ["Ti", "4i", 0.2627, 0, 0.2651], ["Ti", "8j", 0.249, 0.3329, 0.2534], ["S", "4i", 0.1278, 0, 0.4544], ["S", "4i", 0.3719, 0, 0.0315], ["S", "8j", 0.1256, 0.3308, 0.459], ["S", "8j", 0.1287, 0.1641, 0.9648]], "relaxed_in": "r²SCAN", "starting_structure": "a guess, made by putting other elements into another crystal's structure, and relaxing or resizing it with learned potentials"}, "ground_state": {"method": "r²SCAN", "program": "dft", "energy_above_hull_meV_per_atom": 1, "band_gap_eV": 0.0, "magnetic_order": "antiferromagnetic"}, "run_times": {"this_property": ["HSE06 single point with band energies (38 atoms, 18 k-points, bands at 8 k-points, spin-polarised): 1.9 min on 32 vCPUs (AMD EPYC).", "PBEsol+U single point, 4 runs (38 atoms, 9 k-points, spin-polarised): 17 to 87 s each on 4 vCPUs (AMD EPYC), summing to 2.7 min.", "PBEsol+U search for the lowest filling of the orbitals (38 atoms, 9 k-points, spin-polarised, light settings): 21 min on 16 vCPUs (AMD EPYC).", "PBEsol+U single point, 2 runs (38 atoms, 9 k-points, spin-polarised): 37 to 78 s each on 4 vCPUs (AMD EPYC).", "HSE06 single point with band energies (38 atoms, 18 k-points, bands at 8 k-points, spin-polarised): 56 min on 32 vCPUs (AMD EPYC).", "Together these used 37 vCPU-hours."]}}